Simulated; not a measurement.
{"formula": "BaSrV4N8", "space_group": "P-31m", "property": "refractive index and optical absorption", "method": {"name": "r²SCAN by independent particles, moved to HSE06's gap, without excitons, local fields, phonons or spin–orbit coupling", "program": "dft", "known_error": "In our tests on 54 crystals with direct gaps over 1.2 eV, it missed the refractive index measured below the gap by 3% on average, while Abbe numbers were about a quarter too high, and absorption near the edge was often only half the measured."}, "notes": ["The onsets share the error of HSE06's gap. In our tests on 150 semiconductors to which it gave 1 to 4 eV, HSE06 missed the measured gap by 0.3 eV on average, and was up to about 1 eV too narrow in ionic ones.", "Coordinates of k are in the reciprocal axes of the conventional cell.", "The remaining notes are on the crystal's structure and ground state.", "The gap in r²SCAN is typically 20 to 30% too narrow, by our tests."], "values": {"refractive_index_at_long_wavelengths": 2.84, "electronic_permittivity": 8.07, "refractive_index_at_589_nm": 3.28, "refractive_index_at_589_nm_by_polarisation": {"across c": 3.27, "along c": 3.29}, "birefringence_at_long_wavelengths": 0.029, "birefringence_at_589_nm": 0.019, "abbe_number": null, "onset_of_direct_absorption_at_1_per_μm_eV": 2.37, "onset_above_band_gap_eV": 0.1, "onset_of_direct_absorption_at_10_per_μm_eV": 2.71, "direct_absorption_at_589_nm_per_μm": 0, "efficiency_of_an_ideal_solar_cell_0.5_μm_thick_by_direct_absorption_percent": 12.8}, "structure": {"cell": {"a": 5.441, "c": 8.06}, "sites": [["Ba", "1a", 0, 0, 0], ["Sr", "1b", 0, 0, 0.5], ["V", "4h", "1/3", "2/3", 0.2211], ["N", "2c", "1/3", "2/3", 0], ["N", "6k", 0.3668, 0, 0.2833]], "relaxed_in": "r²SCAN", "starting_structure": "a calculated one, made by putting other elements into a structure from the Materials Project or the Crystallography Open Database and relaxing it with the learned potential PET-OMat"}, "ground_state": {"method": "r²SCAN", "program": "dft", "energy_above_hull_meV_per_atom": 0, "magnetic_order": "none"}, "notes_on_the_results": {"notes": ["Every transition is moved up by 0.65 eV, which makes the least direct gap 2.36 eV, as in HSE06. The band gap in HSE06 is 2.27 eV, and without phonons nothing is absorbed between the two.", "The transition across r²SCAN's least direct gap, at a point near k = (0.48, 0.05, 0.4), is weak: its Kane energy 2|p|²/m is 0.01 eV, as a mean over polarisations (0.02 across c and 0.00 along c). The first transition at that point whose mean Kane energy is 1 eV or more lies 1.06 eV higher.", "The polarisations' onsets lie close together: their spread, from where one reaches 1 per μm to where all do, is 0.01 eV.", "Up to 9 eV, the mean ε₂, smoothed, has peaks of 15 at 3.4 eV, 6.3 at 6.7 eV and 5.8 at 8.5 eV.", "The mean index rises by 0.6203 from 656 to 486 nm, for an Abbe number of 3.7, which doesn't count, since the crystal absorbs at or near those wavelengths.", "Sunlight (AM1.5G) offers 9.5 mA/cm² above the band gap of 2.27 eV, of which a film 500 nm thick on a mirror, with no reflection at its front, absorbs 7.1 by direct transitions. With only the radiative loss of a perfect absorber with that gap, a film's efficiency would be 12.8%."]}, "run_times": {"this_property": ["HSE06 single point with band energies (14 atoms, 48 k-points, bands at 4 k-points): 25 s on 16 vCPUs (AMD EPYC).", "r²SCAN single point with independent-particle optics, 2 runs (14 atoms, 81 k-points): 14 s (1 k-point for the optics, 51 empty bands) and 7.8 min (74 empty bands) on 4 vCPUs (AMD EPYC).", "Together these used 39 vCPU-minutes."]}}